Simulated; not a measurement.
{"formula": "Zr3SeCl7", "space_group": "P3m1", "property": "one free layer's structure and bands, and the energy to peel it off the crystal", "method": {"name": "r²SCAN+rVV10, with HSE06 for the gap that is marked so", "program": "dft", "known_error": "Layers with moments or a Hubbard U are all but untested against measurement, and in our tests of r²SCAN+rVV10 on others its exfoliation energies lay within the wide scatter of measurements for three crystals and 35% under the one measurement for a fourth, the gaps of 11 monolayers were on average a fifth narrower than tunnelling spectra give on a substrate (which itself narrows them), and the ionisation energies of three dichalcogenides were within 0.15 eV of the usual values on a substrate, so that with the narrow gaps their affinities came out 0.4 to 0.6 eV too large, while wide-gap BN's ionisation energy was 1.5 eV too small. Those tests were all without HSE06."}, "notes": ["A layer's two faces differ, and the crystal's layers all point one way, so the free layer's energy includes that of the field across it, which the crystal lacks.", "The gap is called direct or indirect in the zone of the layer's magnetic cell.", "X lies along the layer's a, and Y along its b.", "The layer is polar, so its ionisation energies and affinities are for its lower face and then its upper one, by the heights in its structure.", "The layer's values leave out spin–orbit coupling.", "The free layer keeps the order of spins that it has within the crystal, and no other was tried.", "The crystal's spins or orbitals distort it. The bulk structure given here averages that out, but the layer keeps it, and its strain and contacts are counted from the distorted crystal.", "The shortest contact between the crystal's layers is Se–Cl.", "The layer was relaxed with about 14 Å of vacuum between its images, keeping its symmetry, and wasn't tested for distortions or unstable vibrations. Its cell is converged to about 0.3% by its stress, with any steps made between relaxations in fixed cells.", "The space group and the ground state are the bulk crystal's, as are the sizes of the errors in the later notes, though their warnings about the method hold for the layer too.", "The remaining notes are on the crystal's structure and ground state.", "Without a U, the gap in r²SCAN+rVV10 of a compound with moments on an open d shell can be several times too narrow.", "r²SCAN+rVV10 can choose the wrong magnetic order, or give one to a crystal that really has none."], "caution": "Some of these results are doubtful; see the notes after them.", "values": {"exfoliation_energy_meV_per_Å2": 12.2, "exfoliation_energy_meV_per_atom": 50, "exfoliation_energy_from_a_better_stacking_meV_per_Å2": 12.5, "layer_band_gap_eV": 0.8, "layer_gap_is_direct": null, "layer_least_direct_gap_eV": 0.86, "layer_least_direct_gap_at": "X", "layer_band_gap_hse06_eV": 1.34, "layer_ionisation_energy_eV": [5.5, 5.09], "layer_electron_affinity_eV": [4.71, 4.29], "layer_step_in_vacuum_level_eV": 0.42, "layer_magnetic_order": "antiferromagnetic", "layer_thickness_between_outermost_nuclei_Å": 3.42, "layer_strain_when_freed_percent": 0.2, "layer_spacing_in_the_crystal_Å": 6.19, "shortest_contact_between_layers_Å": 3.52}, "structure": {"free_layer": {"layer_group_in_its_standard_setting": "p3m1", "cell": {"a": 7.252, "b": 12.542, "gamma": 90.0}, "columns": ["element", "x", "y", "height_Å", "moment_within_its_sphere_μB"], "atoms": [["Zr", 0.0, 0.1498, 0.129, 0.49], ["Zr", 0.5, 0.6498, 0.129, -0.49], ["Zr", 0.2236, 0.9247, 0.13, 0.49], ["Zr", 0.2763, 0.4247, 0.13, -0.49], ["Zr", 0.7237, 0.4247, 0.13, -0.49], ["Zr", 0.7763, 0.9247, 0.13, 0.49], ["Se", 0.0, 0.0, -1.711, 0.03], ["Se", 0.5, 0.5, -1.711, -0.03], ["Cl", 0.2478, 0.2504, -1.198, 0.0], ["Cl", 0.2522, 0.7504, -1.198, 0.0], ["Cl", 0.7478, 0.7504, -1.198, 0.0], ["Cl", 0.7522, 0.2504, -1.198, 0.0], ["Cl", 0.0, 0.4975, -1.185, -0.01], ["Cl", 0.5, 0.9974, -1.185, 0.01], ["Cl", 0.0, 0.3334, 1.573, -0.01], ["Cl", 0.5, 0.8334, 1.573, 0.01], ["Cl", 0.2469, 0.0822, 1.707, 0.01], ["Cl", 0.2531, 0.5822, 1.707, -0.01], ["Cl", 0.7469, 0.5822, 1.707, -0.01], ["Cl", 0.7531, 0.0822, 1.707, 0.01], ["Cl", 0.0, 0.8343, 1.711, 0.01], ["Cl", 0.5, 0.3343, 1.711, -0.01]], "relaxed_in": "r²SCAN+rVV10"}, "bulk_crystal": {"cell": {"a": 7.231, "c": 6.188}, "sites": [["Zr", "3d", 0.1503, 0.8497, 0], ["Se", "1a", 0, 0, 0.2941], ["Cl", "1b", "1/3", "2/3", 0.7649], ["Cl", "3d", 0.4973, 0.5027, 0.2202], ["Cl", "3d", 0.8324, 0.1676, 0.7501]], "relaxed_in": "r²SCAN+rVV10", "starting_structure": "a calculated one from the Alexandria database"}}, "ground_state": {"method": "r²SCAN+rVV10", "program": "dft", "energy_above_hull_meV_per_atom": 3, "magnetic_order": "antiferromagnetic"}, "notes_on_the_results": {"notes": ["By an estimate from runs of rigid layers, the crystal would gain 0.3 meV/Å² by sliding its layers to another stacking.", "The layer's gap comes out indirect, with its valence top at X and its conduction bottom at Y, but by under 0.1 eV, too little for the method to settle.", "In HSE06, by the DFT code, at the same positions and without spin–orbit coupling or a dipole correction, the layer's gap is 1.34 eV. The crystal's gap in HSE06 is 1.25 eV.", "The cell given is the layer's magnetic one, with 2 times the area of its chemical cell.", "The remaining notes are on the crystal's structure and ground state.", "In its magnetic order, a distortion shifts atoms by up to 0.01 Å, which is averaged out in the structure that is given."]}, "run_times": {"this_property": ["r²SCAN+rVV10 single point, 9 runs (22 atoms, spin-polarised): from 30 s (15 k-points, cell with vacuum) to 92 s (90 k-points) on 16 vCPUs (Intel Xeon), summing to 6.9 min.", "r²SCAN+rVV10 relaxation in a fixed cell, 4 runs (22 atoms, 15 k-points, spin-polarised, cell with vacuum, 5 steps): 29 to 53 s each on 16 vCPUs (Intel Xeon), summing to 2.8 min.", "r²SCAN+rVV10 single point with band energies, 2 runs (22 atoms, 15 k-points, spin-polarised, cell with vacuum): 2.1 min (bands at 24 k-points) and 3.0 min (bands at 49 k-points) on 16 vCPUs (Intel Xeon).", "HSE06 single point with band energies, 2 runs (22 atoms, bands at 2 k-points, spin-polarised): 61 s (18 k-points) and 1.7 min (4 k-points, cell with vacuum) on 32 vCPUs (Intel Xeon).", "Together these used 5.4 vCPU-hours."]}}